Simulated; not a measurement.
{"formula": "CrMnFeGe", "space_group": "I-4m2", "property": "plasma frequency and Fermi velocity", "method": {"name": "r²SCAN", "program": "The DFT code and BoltzTraP2 26.3.1", "known_error": "In our tests on 28 metals, its plasma frequencies missed the measured ones by 13% in the median and were mostly too high, most of all in the magnets Fe and FeSn, at 1.7 and 2.6 times the measured."}, "notes": ["BoltzTraP2 interpolated the bands from 301 irreducible k-points. The sums over the Fermi surface are at 300 K, without spin–orbit coupling. The plasma frequency is Drude's, unscreened. All electrons are taken to have one mean free path λ, which isn't calculated. Correlations that make electrons heavier are left out.", "These are the figures of the magnetic order that is given, and can change much with that order.", "The remaining notes are on the crystal's structure and ground state.", "r²SCAN puts the magnetic metals Cr, Fe and Co too low in energy beside many of their compounds, so one that has been made can seem unstable, most of all where that element is among its competing phases.", "r²SCAN can give a metal moments that are too large, or that the real one lacks, and can choose the wrong order."], "values": {"plasma_frequency_eV": 3.16, "rms_fermi_velocity_1e5_m_per_s": 2.97, "resistivity_times_mean_free_path_1e-16_ohm_m2": 15.9, "lowest_plasma_frequency_eV": 2.75, "highest_plasma_frequency_eV": 3.35, "resistivity_times_mean_free_path_along_best_axis_1e-16_ohm_m2": 13.2, "resistivity_times_mean_free_path_along_worst_axis_1e-16_ohm_m2": 26.8, "spin_polarisation_of_current_percent": -43}, "structure": {"cell": {"a": 3.781, "c": 7.541}, "sites": [["Cr", "2a", 0, 0, 0], ["Mn", "2c", 0, 0.5, 0.25], ["Fe", "2d", 0, 0.5, 0.75], ["Ge", "2b", 0, 0, 0.5]], "relaxed_in": "r²SCAN", "starting_structure": "a calculated one from the Open Quantum Materials Database"}, "ground_state": {"method": "r²SCAN", "program": "dft", "energy_above_hull_meV_per_atom": 84, "magnetic_order": "ferrimagnetic"}, "notes_on_the_results": {"notes": ["The plasma frequency is 3.35 eV in the ab plane and 2.75 along c, with a root mean square of 3.16.", "The resistivity times λ is 13.2 × 10⁻¹⁶ Ω m² in the ab plane and 26.8 along c, with a harmonic mean of 15.9.", "The mean plasma frequency is 1.69 eV for the majority spin and 2.67 eV for the minority spin, which add in squares. In these sums the two spins have 0.09 and 0.50 states per eV and atom, with root-mean-square velocities of 4.16 and 2.72 × 10⁵ m/s. With one relaxation time, the current's spin polarisation is 43%, in favour of the minority spin.", "The remaining notes are on the crystal's structure and ground state.", "The crystal's relaxation began in space group F-43m with 4 atoms in the primitive cell, and didn't keep that symmetry."]}, "run_times": {"this_property": ["r²SCAN single point with band energies, 3 runs (4 atoms, 3,888 k-points, spin-polarised): from 1.9 min (bands at 163 k-points) to 1.9 min (bands at 320 k-points) on 4 vCPUs (Intel Xeon), summing to 5.7 min.", "BoltzTraP2, band interpolation and Boltzmann transport, 2 runs (4 atoms, 7 bands): 8 s (163 irreducible k-points) and 10 s (301 irreducible k-points) on 4 vCPUs (Intel Xeon).", "Together these used 24 vCPU-minutes."]}}